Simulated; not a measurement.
{"formula": "MoPt3Si4", "space_group": "Pnma", "property": "surface energy and work function", "of": {"face": "(0 0 1)", "termination": "Si, with Pt at 0.71 Å beneath it as cut"}, "method": {"name": "r²SCAN on a slab", "program": "dft", "known_error": "In our r²SCAN tests, work functions were 0.2 eV too low on average and up to 0.7 (37 faces of 16 crystals), and five elements' mean surface energies within 21% of measurement; compounds' are untested."}, "notes": ["The surface stress is rough: in our test on one face of a metal, it went from 0.8 to 1.9 N/m with the mesh and the thickness.", "The cut breaks 20.7 Pt–Si (2.41 to 2.50 Å) and 10.3 Pt–Pt (2.94 Å) bonds per nm², for the two new faces together.", "The slab is bare and stoichiometric. A learned potential (PET-OMat) chose its cut and starting positions, from which r²SCAN relaxed it. A reconstruction may have been missed, and no other thickness was tried.", "The values leave out spin–orbit coupling."], "structure": {"cell": {"a": 5.531, "b": 3.499, "c": 24.442}, "sites": [["Mo", "4c", 0.0042, 0.25, 0.2102], ["Pt", "4c", 0.496, 0.25, 0.5484], ["Pt", "4c", 0.5025, 0.25, 0.1694], ["Pt", "4c", 0.496, 0.25, 0.9258], ["Si", "4c", 0.1597, 0.25, 0.1097], ["Si", "4c", 0.1802, 0.25, 0.8542], ["Si", "4c", 0.1793, 0.25, 0.4806], ["Si", "4c", 0.168, 0.25, 0.7256]], "relaxed_in": "r²SCAN", "starting_structure": "a measured one from the Crystallography Open Database", "slab": {"atoms": 64, "thickness_A": 24.4, "surface_cell": {"a": 5.53, "b": 7.0, "gamma": 90.0}}}, "values": {"surface_energy_J_per_m2": 1.76, "work_function_eV": 4.76, "tensile_surface_stress_averaged_over_directions_N_per_m": 1.7, "outer_atoms_move_out_from_slab_middle_A": {"Si": {"least": -0.25, "greatest": -0.05}}}, "ground_state": {"method": "r²SCAN", "program": "dft", "energy_above_hull_meV_per_atom": 0, "magnetic_order": "none"}, "notes_on_the_results": {"notes": ["Relaxing doubles the face's cell."]}, "run_times": {"this_property": ["The learned potential PET-OMat, first guess at the structure, which DFT may not use (32 atoms): 12 s on 4 vCPUs (Intel Xeon).", "The learned potential PET-OMat, screening and relaxations of candidate slabs, 4 runs: from 80 s (at most 112 atoms, 1 face) to 4.5 min (at most 190 atoms, 7 faces) on 16 vCPUs (AMD EPYC), summing to 10 min.", "r²SCAN relaxation in a fixed cell, 4 runs (64 atoms, cell with vacuum): from 1.9 min (22 k-points, 9 steps) to 4.4 min (42 k-points, 8 steps) on 16 vCPUs, summing to 12 min.", "r²SCAN single point, 7 runs: from 51 s (32 atoms, 576 k-points) to 2.9 min (64 atoms, 80 k-points, cell with vacuum) on 16 vCPUs, summing to 13 min.", "Together these used 9.3 vCPU-hours.", "These runs were for 4 cuts of its faces together."]}}